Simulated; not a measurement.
{"formula": "Ac2SiCl2", "space_group": "P-3m1", "property": "effective masses", "method": {"name": "r²SCAN+rVV10 without spin–orbit coupling or phonons, as the bare bands' conductivity masses, averaged over each edge's carriers at 300 K", "program": "The DFT code and BoltzTraP2 26.3.1", "known_error": "In our tests against HSE06 with spin–orbit coupling, r²SCAN's mean masses were 8% off for the electrons of 12 semiconductors and 13% off for the holes of nine, which were mostly too light."}, "notes": ["A carrier's mass is the harmonic mean over directions.", "The distance to the next band is the least at one k-point, among the states within 0.1 eV of the edge.", "Spin–orbit coupling on its heavy atoms can change the masses markedly.", "Coordinates of k are in the reciprocal axes of the conventional cell."], "caution": "The crystal's structure or ground state is in some doubt; see the notes after the results.", "structure": {"cell": {"a": 4.705, "c": 8.183}, "sites": [["Ac", "2d", "1/3", "2/3", 0.2096], ["Si", "1a", 0, 0, 0], ["Cl", "2d", "1/3", "2/3", 0.6167]], "relaxed_in": "r²SCAN+rVV10", "starting_structure": "a calculated one from the Alexandria database"}, "values": {"electron_mass_mₑ": 0.39, "electron_masses_by_direction_mₑ": {"in the ab plane": 0.34, "along c": 0.57}, "electron_density_of_states_mass_mₑ": 1.0, "effective_density_of_conduction_states_at_300_K_per_cm3": 2.5e+19, "conduction_bottom_at": "M", "distance_to_the_next_conduction_band_eV": 2.12, "hole_mass_mₑ": 1.8, "hole_masses_by_direction_mₑ": {"in the ab plane": 1.3, "along c": 6.9}, "hole_density_of_states_mass_mₑ": 7.2, "effective_density_of_valence_states_at_300_K_per_cm3": 4.8e+20, "valence_top_at": "near k = (0.07, 0, 0.26)", "distance_to_the_next_valence_band_eV": 0.0}, "ground_state": {"method": "r²SCAN+rVV10", "program": "dft", "energy_above_hull_meV_per_atom": 0, "magnetic_order": "none"}, "notes_on_the_results": {"notes": ["The remaining notes are on the crystal's structure and ground state.", "The crystal's strongest bonds, judged by their lengths, formed layers before its relaxation, and now form a three-dimensional network.", "At its size, the gap in r²SCAN+rVV10 is typically 20 to 40% too narrow, by our tests, and can be under half the real one."]}, "run_times": {"this_property": ["r²SCAN+rVV10 single point with band energies, 2 runs (5 atoms, 196 k-points): 9 s (bands at 1 k-point) and 12 s (bands at 44 k-points) on 4 vCPUs (AMD EPYC).", "r²SCAN+rVV10 single point with band energies, 5 runs (5 atoms, 196 k-points): from 9 s (bands at 226 k-points) to 12 s (bands at 320 k-points) on 16 vCPUs (AMD EPYC), summing to 52 s.", "BoltzTraP2, band interpolation and Boltzmann transport (5 atoms, 3 bands, 738 irreducible k-points): 35 s on 4 vCPUs (Intel Xeon).", "Together these used 18 vCPU-minutes."]}}